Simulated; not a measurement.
{"formula": "C6H16Cl2P2Sn", "space_group": "P-1", "property": "spin–orbit splittings at the band edges", "method": {"name": "r²SCAN with spin–orbit coupling", "program": "dft", "known_error": "In our tests on 11 semiconductors with no atom heavier than tellurium, r²SCAN's split-off energies were typically 5% under the measured ones (in Carrier and Wei, arXiv:cond-mat/0403409), while its gaps are usually too narrow, and its spin splittings have had only one test against measurement (Sakano et al., arXiv:1205.3005)."}, "notes": ["The bands, and so the gap, were made self-consistent with spin–orbit coupling, with no atom moved.", "The crystal has an inversion, which with time reversal keeps every level twofold, so no band's spins are split.", "Coordinates of k are in the reciprocal axes of the conventional cell.", "The remaining notes are on the crystal's structure and ground state.", "In a crystal of molecules, the gap in r²SCAN+rVV10 was typically 35 to 45% narrower than by G₀W₀ in our tests."], "values": {"r²SCAN_gap_without_the_coupling_eV": 3.69, "r²SCAN_gap_with_the_coupling_eV": 3.66, "valence_top_at": "near k = (0.08, 0.12, 0.25)", "conduction_bottom_at": "near k = (0.19, 0.19, −0.09)", "valence_spin_splitting_meV": 0, "valence_spin_splitting_coefficient_α_eV_Å": 0, "conduction_spin_splitting_meV": 0, "conduction_spin_splitting_coefficient_α_eV_Å": 0}, "structure": {"cell": {"a": 7.326, "b": 7.757, "c": 11.011, "alpha": 74.75, "beta": 80.12, "gamma": 76.86}, "sites": [["Sn", "2i", 0.0157, 0.0495, 0.278], ["C", "2i", 0.0234, 0.4561, 0.7158], ["C", "2i", 0.2597, 0.6389, 0.5083], ["C", "2i", 0.2932, 0.7684, 1.0001], ["C", "2i", 0.3662, 0.5463, 0.7609], ["C", "2i", 0.4311, 0.0558, 0.8082], ["C", "2i", 0.4672, 0.699, 0.7595], ["P", "2i", 0.1618, 0.6332, 0.6715], ["P", "2i", 0.3059, 0.872, 0.8316], ["H", "2i", 0.0023, 0.5831, 0.1811], ["H", "2i", 0.0992, 0.3395, 0.6775], ["H", "2i", 0.1109, 0.4907, 0.3234], ["H", "2i", 0.1461, 0.6949, 0.4487], ["H", "2i", 0.2007, 0.8632, 0.0523], ["H", "2i", 0.2351, 0.6449, 0.02], ["H", "2i", 0.3126, 0.4824, 0.8576], ["H", "2i", 0.3234, 0.5004, 0.4991], ["H", "2i", 0.3454, 0.1562, 0.8585], ["H", "2i", 0.3633, 0.7276, 0.4799], ["H", "2i", 0.4352, 0.7372, 0.0285], ["H", "2i", 0.4101, 0.352, 0.1876], ["H", "2i", 0.4618, 0.4393, 0.7206], ["H", "2i", 0.434, 0.9977, 0.1533], ["H", "2i", 0.4541, 0.116, 0.7069], ["H", "2i", 0.4831, 0.2331, 0.337], ["Cl", "2i", 0.1453, 0.2733, 0.0621], ["Cl", "2i", 0.2257, 0.0976, 0.5209]], "relaxed_in": "r²SCAN+rVV10", "starting_structure": "a measured one from the Crystallography Open Database"}, "ground_state": {"method": "r²SCAN+rVV10", "program": "dft", "energy_above_hull_meV_per_atom": 18, "magnetic_order": "none"}, "notes_on_the_results": {"notes": ["Without the coupling, neither edge is a threefold level that lies clear of the other bands, so no split-off energy is given."]}, "run_times": {"this_property": ["r²SCAN single point, 2 runs (54 atoms): 6 s (18 k-points) and 9 s (75 k-points) on 16 vCPUs (AMD EPYC).", "r²SCAN single point with band energies, 3 runs (54 atoms, 18 k-points): from 7 s (bands at 15 k-points) to 14 s (bands at 89 k-points) on 16 vCPUs (AMD EPYC), summing to 33 s.", "r²SCAN+SOC single point with band energies (54 atoms, 18 k-points, with a search for the band edges over many further k-points): 32 s on 16 vCPUs (AMD EPYC).", "Together these used 21 vCPU-minutes."]}}